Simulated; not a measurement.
{"film": "amorphous InGaZnO₄ (cooled at 3 K/ps)", "defect": "one added H", "method": "Plane-wave PAW DFT in VASP 6.6.1, with the potentials In_d, Ga_d_GW, Zn, O and H, at 450 eV, in a periodic amorphous cell of about 72 metal atoms, made self-consistent at the one k-point (¼, ¼, ¼). Each run begins with a rough one in PBEsol, which in a charged cell gives a BRMIX warning, as it starts from neutral atoms. Every run is a single point at a structure that r²SCAN relaxed in our DFT code, in a cell that a learned potential had quenched. A defect's structure is a minimum from a search about one site. It needn't be the lowest there, nor its charge the stable one. The cell has one defect for about 100 O, and a uniform background cancels any charge. Its O are matched to the perfect film's by the least movement, which also names any vacant site, and a distance from the defect is from the nearest of that site and its H. r²SCAN and LAK are meta-GGAs, and HSE06 is a screened hybrid. A quadrupole coupling, as NMR sees it, is C_Q = eQV_zz/h, where V_zz is the largest principal value in size of the electric field gradient at the nucleus, with the atoms at rest and no spin. η is that tensor's asymmetry, from 0 to 1, and near 1 the sign of C_Q means little. Q is 2.85783 for ²H, −25.58 for ¹⁷O, 772 for ¹¹⁵In, 107 for ⁷¹Ga and 122 for ⁶⁷Zn, in mb (Pyykkö, Mol. Phys. 116, 1328, 2018), the last good to 8%. The cores are frozen, so their polarisation is left out. The atoms described are any H, any hydroxyl's O, the nearest metal to any H on metal and, where electrons are trapped, the nearby metal or pair of metals whose spheres gain most s electrons in r²SCAN. Beside an H, those must also match the metals that hold the electrons in our DFT code. If that leaves no O or no metal, the most changed one is added, which is that within 4 Å whose 1s level the defect moves most, up or down. In, Ga and Zn count as bonded to O within 2.65, 2.35 and 2.5 Å, and to H within 2.45, 2.2 and 2.25, and H to O within 1.3.", "film's_making": "The film is modelled by 8 cubic, periodic and stoichiometric cells of 168 atoms, with no surface and no hydrogen of their own. A learned potential cooled each from a melt, at 3 K/ps from 1,900 to 700 K, at no pressure. r²SCAN relaxed the cells to zero pressure, though a cube keeps a shear stress of about 1 GPa, and aged them: it put a vacancy (neutral, and +2) or a proton at each O, or a hydride beside each metal atom, relaxed, undid that and relaxed again, and kept any form that was over 0.04 eV lower with no O–O or metal–metal bond. A wider search can still find lower ones. A sputtered or ALD film isn't made so, and its structure may differ.", "known_errors": "Against PySCF's r²SCAN with all electrons in 11 small molecules, the gradients at In, Ga and Zn were on average 10 to 12% too small with the usual potentials, and 2 to 4% with semicore ones, which free the next s and p shells. With either they were about 4% too small at O, and 3% too large at H. In four cells of amorphous InGaZnO₄, semicore potentials raised In's by 10%, Ga's by 9% and Zn's by 4%. No value here is corrected for that. In five defects' cells with the usual potentials, a cutoff of 600 eV or four k-points moved an element's in r²SCAN by under 1% on average. No larger cell was tried, and no second code has repeated a film.", "lab_check": "Against seven measured couplings of Zn, Ga and O in crystalline oxides and hydroxides, r²SCAN's median miss was 20%, which misses our bar of 15%, LAK's 20% and HSE06's 18%. r²SCAN's were 20 to 26% too small at three Ga, 43% at the one Zn, and up to 17% too large at three O. With semicore potentials, which we tried afterwards, its median miss was 18%. We found none at In or H, or in a film.", "series": "Quadrupole couplings: added H atoms in amorphous InGaZnO₄ (cooled at 3 K/ps)", "cell": {"name": "cell 6, site 120", "atoms_with_no_defect": "In24 Ga24 Zn24 O96", "side_Å": 12.9, "film's_density_g/cm³": 5.88}, "charge": "−1", "hydrogen_is": "H on metal", "atoms_within_4_Å_of_the_defect_or_described_below,_by_their_numbers_in_this_cell,_xyz_in_Å": "H 168: 0.00 0.00 0.00; Zn 61: -0.49 1.45 -0.43; Ga 45: 1.02 -0.73 1.20; O 134: 0.70 -2.24 0.24; O 132: -0.28 -0.10 2.44; O 118: -0.87 0.65 -2.22; O 75: 2.63 -0.18 0.28; O 119: 1.09 2.28 0.99; O 124: -2.26 1.71 0.84; Zn 71: -1.13 -2.78 -0.02; Ga 30: -1.50 1.28 2.54; In 5: 2.62 -0.79 -1.77; Ga 43: 2.77 1.64 0.57; O 120: 2.19 1.39 -2.04; O 99: -0.77 3.37 -0.91; O 133: -2.04 -2.44 -1.69; O 82: 1.10 -0.82 -3.36; O 85: 2.16 -1.03 2.79; O 91: -1.61 -2.87 1.82; Ga 27: -2.62 0.61 -2.66; In 3: 0.66 1.33 -3.48; In 11: -0.71 -1.92 -3.22; Ga 46: -3.86 0.73 0.50", "about_this_form": ["This form came from a search for H on metal, which usually isn't the lowest at this charge: in r²SCAN a hydroxyl beside a metal–metal bond is often lower."], "nuclei": [{"nucleus": "²H of atom 168", "is": "an H on metal", "neighbours_(and_how_many_O_each_metal_has)": "Zn at 1.59 Å (4 O), Ga at 1.74 Å (4 O); nearest O at 2.36 and 2.46 Å", "C_Q_MHz": {"r²SCAN": 0.089, "LAK": 0.092, "HSE06": 0.091}, "η": {"r²SCAN": 0.16, "LAK": 0.16, "HSE06": 0.16}}, {"nucleus": "¹⁷O of atom 85", "is": "the most changed O within 4 Å", "neighbours_(and_how_many_O_each_metal_has)": "Ga at 1.90 Å (4 O), Zn at 1.96 Å (4 O), Ga at 1.97 Å (4 O), Zn at 2.12 Å (5 O)", "from_the_defect_Å": 3.67, "in_the_perfect_film": "Ga at 1.88 Å (4 O), Ga at 1.95 Å (4 O), Zn at 2.01 Å (4 O), Zn at 2.09 Å (4 O)", "moved_from_there_Å": 0.19, "in_the_perfect_film_in_r²SCAN": {"C_Q_MHz": 1.76, "η": 0.78}, "C_Q_MHz": {"r²SCAN": 2.35, "LAK": 2.27, "HSE06": 2.4}, "η": {"r²SCAN": 0.16, "LAK": 0.16, "HSE06": 0.16}}, {"nucleus": "⁶⁷Zn of atom 61", "is": "the nearest metal to an H on metal", "neighbours": "O at 2.00, 2.00, 2.19 and 2.28 Å; H at 1.59 Å; nearest metal Zn at 2.96 Å", "from_the_defect_Å": 1.59, "in_the_perfect_film": "O at 1.95, 2.05, 2.13, 2.14 and 2.17 Å; nearest metal Ga at 2.82 Å", "moved_from_there_Å": 0.28, "in_the_perfect_film_in_r²SCAN": {"C_Q_MHz": 17.6, "η": 1.0}, "C_Q_MHz": {"r²SCAN": 31.3, "LAK": 31.9, "HSE06": 32.0}, "η": {"r²SCAN": 0.82, "LAK": 0.83, "HSE06": 0.85}}], "other_atoms_within_4_Å": {"columns": "the atom (and its neighbours), its distance from the defect in Å, C_Q in MHz in the perfect film in r²SCAN, the same here in r²SCAN, LAK and HSE06, and η here in r²SCAN", "rows": ["Ga 45 (4 O and 1 H, was 4 O) 1.74 22.0 13.3 13.4 -13.8 0.99", "O 134 (InGaZn) 2.36 -2.67 3.72 3.44 3.93 0.76", "O 132 (Ga2Zn) 2.46 -5.32 -4.36 -4.15 -4.52 0.47", "O 118 (InGaZn) 2.47 4.11 3.07 2.83 3.22 0.84", "O 75 (InGa2) 2.65 2.87 4.20 3.99 4.33 0.66", "O 119 (Ga2Zn2) 2.71 -1.88 2.36 -2.31 2.44 0.98", "O 124 (InGa2Zn) 2.96 2.99 2.67 2.51 2.83 0.20", "Zn 71 (4 O) 3.00 25.3 26.7 27.1 27.3 0.57", "Ga 30 (4 O) 3.22 -22.9 -19.6 -19.6 -20.6 0.78", "In 5 (5 O) 3.26 -248 178 175 188 0.57", "Ga 43 (4 O) 3.27 -22.6 28.3 28.5 29.1 0.81", "O 120 (In3, was In2Ga) 3.30 3.82 3.24 2.97 3.51 0.24", "O 99 (InGaZn2) 3.58 -3.44 2.96 2.83 3.08 0.92", "O 133 (InGaZn) 3.60 5.12 5.19 4.91 5.33 0.41", "O 82 (In3Ga) 3.63 2.55 3.68 3.59 3.76 0.20", "O 91 (InGaZn) 3.76 5.92 6.38 5.97 6.60 0.36", "Ga 27 (4 O) 3.78 10.6 -12.8 -12.8 -13.4 0.68", "In 3 (5 O) 3.79 -259 190 189 199 0.62", "In 11 (5 O) 3.81 -229 -253 -250 -268 0.36", "Ga 46 (4 O) 3.96 12.6 13.0 12.9 13.5 0.53"]}, "run_times": ["r²SCAN ground state, with core levels and field gradients, in VASP, 2 runs (168 to 169 atoms): 771 to 799 s each on 16 vCPUs (AMD EPYC).", "LAK ground state, with core levels and field gradients, in VASP (169 atoms): 846 s on 16 vCPUs (AMD EPYC).", "HSE06 ground state, with core levels and field gradients, in VASP (169 atoms): 2,831 s on 16 vCPUs (Intel Xeon)."]}